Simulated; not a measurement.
{"formula": "Fe6Ge2B", "space_group": "P-62m", "property": "Bader charges", "method": {"name": "r²SCAN, with Bader's analysis of the density", "program": "our DFT code", "known_error": "In our tests on over 100 crystals, our DFT code's and VASP's mean charges of an element differed by 0.01 e in the median, and by about 0.3 e at most, in perchlorates, where our DFT code's match a calculation with all the electrons."}, "notes": ["Sites are numbered by element in the order of the structure's list, and are given only where an element's atoms differ by 0.05 e or more.", "A Bader charge is not an oxidation state: in a salt it's usually smaller, and in an alloy it also counts how the atoms share the space.", "Our own script averages the atoms' charges, and gives any maximum of the density on a bond between two like atoms of a non-metal or metalloid to those atoms.", "Electrons between the atoms, as in an electride, count as an atom's unless the density has a maximum there.", "The remaining notes are on the crystal's structure and ground state.", "r²SCAN puts the magnetic metals Cr, Fe and Co too low in energy beside many of their compounds, so one that has been made can seem unstable, most of all where that element is among its competing phases.", "r²SCAN can give a metal moments that are too large, or that the real one lacks, and can choose the wrong order."], "structure": {"cell": {"a": 6.287, "c": 2.991}, "sites": [["Fe", "3f", 0.2376, 0, 0], ["Fe", "3g", 0.6295, 0, 0.5], ["Ge", "2c", "1/3", "2/3", 0], ["B", "1b", 0, 0, 0.5]], "relaxed_in": "r²SCAN", "starting_structure": "a calculated one from the Open Quantum Materials Database"}, "values": {"mean_charges_e": {"Fe": 0.28, "Ge": -0.46, "B": -0.76}, "charges_of_unlike_sites_e": {"Fe1": 0.24, "Fe2": 0.32}, "mean_basin_volumes_Å3": {"Fe": 10.7, "Ge": 14.8, "B": 8.5}}, "ground_state": {"method": "r²SCAN", "program": "our DFT code", "energy_above_hull_meV_per_atom": 22, "magnetic_order": "ferromagnetic"}, "run_times": {"this_property": ["Our DFT code, r²SCAN single point with Bader charges (9 atoms, 1,088 k-points, spin-polarised): 1.9 min on 4 vCPUs (AMD EPYC)."]}}